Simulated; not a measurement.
{"formula": "LaTe", "space_group": "Fm-3m", "property": "relaxed structure and ground state", "method": {"name": "BLYP", "program": "dft", "in_general": "The crystal is relaxed with density functional theory in a plane-wave PAW code, using BLYP, a GGA functional, with spin. DFT starts from a learned potential's guess (PET-MAD or PET-OMat) where that lies near the starting structure, and from the starting structure too where the guess goes far. A few collinear magnetic orders are tried wherever a moment survives, and the relaxation keeps the starting symmetry unless such an order lowers it. All this is at 0 K, for perfectly ordered crystals, without zero-point energy, spin–orbit coupling, a Hubbard U or long-range dispersion forces."}, "structure": {"cell": {"a": 6.625}, "sites": [["La", "4a", 0, 0, 0], ["Te", "4b", 0.5, 0.5, 0.5]], "relaxed_in": "BLYP", "starting_structure": "a measured one from the Crystallography Open Database", "before_relaxation": {"space_group": "Fm-3m", "cell": {"a": 6.436}, "sites": [["La", "4a", 0, 0, 0], ["Te", "4b", 0.5, 0.5, 0.5]]}}, "values": {"volume_Å3_per_atom": 36.35, "density_g_per_cm3": 6.09, "formation_energy_eV_per_atom": -1.598, "band_gap_eV": 0.0, "magnetic_order": "none"}, "measured": ["Measured at an unlisted temperature: a = 6.436 Å (Ramsey et al., Inorganic Chemistry 4, 1154, 1965; COD 4344351). The relaxed volume is 9.1% larger."], "notes_on_the_results": {"notes": ["Relaxed LaTe: space group Fm-3m, 2 atoms in the primitive cell, 36.35 Å³ per atom, 6.09 g/cm³", "Neighbours: La has 6 Te at 3.31 Å [LaTe₆ octahedron]. Te has 6 La at 3.31 Å.", "Formation energy: −1.598 eV per atom, from double hcp La (space group P6_3/mmc) and trigonal Te (space group P3_121).", "Magnetism: no moments. No lower state came from starting with parallel or opposed spins.", "Band gap (BLYP): none, so it is a metal. The density of states at the Fermi level, averaged over about 0.1 eV, is 0.90 per eV per atom."]}, "run_times": {"this_calculation": ["BLYP single point, 8 runs: from 3 s (2 atoms, 5×5×5 k-mesh, spin-polarised) to 6 s (4 atoms, 512 k-points, spin-polarised, light settings) on 4 vCPUs (Intel Xeon), summing to 34 s.", "BLYP relaxation, 3 runs (2 atoms): from 6 s (11×11×11 k-mesh, 2 steps) to 7 s (14×14×14 k-mesh, 2 steps) on 4 vCPUs (Intel Xeon), summing to 20 s.", "BLYP single point with band energies (2 atoms, 9×9×9 k-mesh, bands at 108 k-points): 5 s on 4 vCPUs (AMD EPYC).", "Together these used 3.9 vCPU-minutes."]}}